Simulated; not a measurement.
{"formula": "FeMo2Se4", "space_group": "P-1", "property": "refractive index and optical absorption", "method": {"name": "r²SCAN by independent particles, moved to HSE06's gap, without excitons, local fields, phonons or spin–orbit coupling", "program": "dft"}, "notes": ["The onsets share the error of HSE06's gap. In our tests on eight compounds of Cr, Fe, Co or Ni without moments, HSE06's gap was always wider than the measured one, by 0.5 to 2.3 eV, about as much as it lay above plain r²SCAN's.", "The remaining notes are on the crystal's structure and ground state.", "r²SCAN puts the magnetic metals Cr, Fe and Co too low in energy beside many of their compounds, so this crystal's energy above the hull may be too high."], "caution": "Some of these results are doubtful; see the notes after them.", "structure": {"cell": {"a": 6.612, "b": 6.618, "c": 6.714, "alpha": 92.64, "beta": 93.74, "gamma": 94.28}, "sites": [["Fe", "2i", 0.0538, 0.4078, 0.2408], ["Mo", "2i", 0.0839, 0.7631, 0.446], ["Mo", "2i", 0.2631, 0.463, 0.5926], ["Se", "2i", 0.1115, 0.3042, 0.8905], ["Se", "2i", 0.2313, 0.1348, 0.3735], ["Se", "2i", 0.2626, 0.7933, 0.7885], ["Se", "2i", 0.3679, 0.6172, 0.2646]], "relaxed_in": "r²SCAN", "starting_structure": "a guess, made by putting other elements into another crystal's structure, and relaxing or resizing it with learned potentials"}, "values": {"refractive_index_at_long_wavelengths": 3.95, "electronic_permittivity": 15.6, "refractive_index_at_589_nm": 4.44, "refractive_index_at_589_nm_by_polarisation": {"nearly perpendicular to the ab plane": 3.8, "at 14° from a": 4.64, "at 18° from b": 4.81}, "birefringence_at_long_wavelengths": 0.375, "birefringence_at_589_nm": 1.007, "abbe_number": null, "onset_of_direct_absorption_at_1_per_μm_eV": 0.98, "onset_above_band_gap_eV": 0.01, "onset_of_direct_absorption_at_10_per_μm_eV": 1.46, "direct_absorption_at_589_nm_per_μm": 29, "efficiency_of_an_ideal_solar_cell_0.5_μm_thick_by_direct_absorption_percent": 30.9}, "ground_state": {"method": "r²SCAN", "program": "dft", "energy_above_hull_meV_per_atom": 106, "magnetic_order": "none"}, "notes_on_the_results": {"notes": ["The shift to HSE06's gap, of 0.60 eV, is probably set by d or f levels. It would then be false for the other transitions, and this spectrum far from the real one.", "Every transition is moved up by 0.60 eV, which makes the least direct gap 0.98 eV, as in HSE06. That is also its band gap.", "The transition across r²SCAN's least direct gap, at Γ, is weak: its Kane energy 2|p|²/m is 0.81 eV, as a mean over polarisations. The first transition at that point whose mean Kane energy is 1 eV or more lies 0.96 eV higher.", "Some polarisation reaches 1 per μm at 0.98 eV, and at 1.35 eV all of them do, a spread of 0.37 eV. The first polarisation lies nearly perpendicular to the ab plane and the last at 27° from a, 82° apart.", "Up to 8 eV, the mean ε₂, smoothed by 0.1 eV, has a peak of 16 at 3.2 eV.", "Light of 589 nm lies above the direct gap, so the index there is the real part of a complex one, which we haven't tested and which can change fast with the wavelength. The mean index doesn't rise from 656 nm to 486, where it is 4.46 and 4.12, so it has no Abbe number.", "Sunlight (AM1.5G) offers 49.4 mA/cm² above the band gap of 0.98 eV, of which a film 500 nm thick on a mirror, with no reflection at its front, absorbs 48.7. With only the radiative loss of a perfect absorber with that gap, a film's efficiency would be 30.9%. That is as uncertain as the absorption near the edge.", "The shift exceeds the gap that it corrects, so the strength of the absorption near the edge is uncertain.", "If this gap lies between the filled and the empty d levels of Fe, HSE06 may overstate it, since in pyrite it sets such levels over 1 eV farther apart than GW does (Zhang and Jiang, 2021, Front. Chem. 9, 747972). The onsets would then be too high, and the index too low.", "The remaining notes are on the crystal's structure and ground state.", "In r²SCAN, a gap as narrow as this crystal's is often half the real one, or less."], "on_the_method": {"known_error": "In our test on pyrite, in which so large a shift was set by d levels, this method put the edge of absorption over 1 eV too high."}}, "run_times": {"this_property": ["HSE06 single point with band energies (14 atoms, 54 k-points, bands at 10 k-points): 60 s on 16 vCPUs (AMD EPYC).", "HSE06 single point (14 atoms, 54 k-points): 35 s on 16 vCPUs (AMD EPYC).", "r²SCAN single point with independent-particle optics (14 atoms, 126 k-points, 194 bands, k·p interpolation between the k-points): 68 s on 16 vCPUs (AMD EPYC).", "r²SCAN single point with independent-particle optics (14 atoms, 126 k-points, 1 k-point for the optics, 48 empty bands): 33 s on 16 vCPUs (AMD EPYC).", "Together these used 52 vCPU-minutes."]}}